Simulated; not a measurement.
{"formula": "P2Se3", "space_group": "P2_1/c", "property": "band gap under pressure", "method": {"name": "r²SCAN+rVV10, from cells of slightly less and more volume with the shape and atoms relaxed, at 0 K", "program": "dft", "known_error": "In our tests of r²SCAN on nine mostly stiff crystals without moments, the gap's dE/d ln V was on average 1.0 eV from the measured one and its dE/dP 7 meV per GPa, though a soft crystal's error per GPa can be many times that."}, "notes": ["Its molecules, chains or layers are only weakly bound to one another, so the modulus, and any slope per GPa, is rough.", "The remaining notes are on the crystal's structure and ground state.", "The gap in r²SCAN+rVV10 is typically 20 to 30% too narrow, by our tests."], "structure": {"cell": {"a": 4.422, "b": 9.961, "c": 12.255, "beta": 110.57}, "sites": [["P", "4e", 0.0948, 0.1793, 0.4884], ["P", "4e", 0.3672, 0.2015, 0.7689], ["Se", "4e", 0.1653, 0.6272, 0.5941], ["Se", "4e", 0.2782, 0.0997, 0.3477], ["Se", "4e", 0.5197, 0.2065, 0.1239]], "relaxed_in": "r²SCAN+rVV10", "starting_structure": "a guess, made by putting other elements into another crystal's structure, and relaxing or resizing it with learned potentials"}, "values": {"gap_slope_with_pressure_meV_per_GPa": -201, "gap_slope_with_log_volume_eV": 2.85, "least_direct_gap_slope_with_log_volume_eV": 1.28, "hydrostatic_bulk_modulus_GPa": 14.2}, "ground_state": {"method": "r²SCAN+rVV10", "program": "dft", "energy_above_hull_meV_per_atom": 0, "band_gap_eV": 1.91, "magnetic_order": "none"}, "notes_on_the_results": {"notes": ["With 2% less and more volume (steps of 0.02 in ln V), and the shape and atoms relaxed, the pressure changes by +0.30 and −0.26 GPa, which is a bulk modulus of 14.2 GPa. Each 1% of volume changes a by 0.56%, b by 0.49% and c by 0.03%, and the angles too.", "The r²SCAN+rVV10 gap changes by −60 meV when squeezed and by +54 meV when stretched, so dE/d ln V is 2.85 eV and dE/dP is −201.4 meV per GPa.", "The least direct gap changes by −26 meV when squeezed and by +25 meV when stretched, so its dE/d ln V is 1.28 eV and its dE/dP is −90.6 meV per GPa.", "The remaining notes are on the crystal's structure and ground state.", "Only estimates put some other structures of this formula higher, so one may still be lower. They rest on stored DFT results in the DFT code's r²SCAN and the DFT code's r²SCAN+rVV10, shifted by a fit to the scale of the DFT code's r²SCAN+rVV10. Only the shift depends on structures that a learned potential relaxed."]}, "run_times": {"this_property": ["r²SCAN+rVV10 relaxation in a fixed cell, 7 runs (20 atoms, 84 k-points): from 25 s (3 steps) to 53 s (6 steps) on 16 vCPUs (AMD EPYC), summing to 4.6 min.", "r²SCAN+rVV10 single point with band energies, 3 runs (20 atoms, 20 k-points, bands at 32 k-points): 10 to 11 s each on 16 vCPUs (AMD EPYC), summing to 32 s.", "Together these used 82 vCPU-minutes."]}}